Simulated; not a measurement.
{"formula": "ZnNiTiO4", "space_group": "P4_122", "property": "altermagnetism and spin splitting", "method": {"name": "r²SCAN+U (U = 2.4 eV on Ni and 1.4 eV on Ti)", "program": "dft", "known_error": "Its classing of a given order agreed with a second analysis for all 137 antiferromagnets in our tests, so it is as sure as the calculated order and structure."}, "notes": ["The remaining notes are on the crystal's structure and ground state.", "In our tests on oxides of divalent Mn or Ni, the gap in r²SCAN with a U was mostly too narrow, by up to 1.8 eV.", "r²SCAN+U can choose the wrong magnetic order, or give one to a crystal that really has none."], "structure": {"cell": {"a": 5.955, "c": 8.371}, "sites": [["Zn", "4c", 0.2508, 0.2508, 0.375], ["Ni", "4a", 0, 0.2498, 0], ["Ti", "4b", 0.5, 0.2347, 0], ["O", "8d", 0.0236, 0.261, 0.7529], ["O", "8d", 0.2622, 0.4836, 0.9842]], "relaxed_in": "r²SCAN+U (U = 2.4 eV on Ni and 1.4 eV on Ti)", "starting_structure": "a guess, made by putting other elements into another crystal's structure, and relaxing or resizing it with learned potentials"}, "values": {"is_altermagnet": false, "largest_spin_moment_within_a_sphere_μB": 1.68, "best_other_order_less_best_altermagnet_meV_per_magnetic_atom": -5.4}, "ground_state": {"method": "r²SCAN+U", "program": "dft", "energy_above_hull_meV_per_atom": 0, "magnetic_order": "antiferromagnetic"}, "notes_on_the_results": {"notes": ["In the calculated order, spins are parallel out to 2.97 Å, and opposed in half of the Ni–Ni pairs at 5.14 Å and in all at 5.15 Å. The real crystal's pattern can be another.", "It isn't an altermagnet, since a translation takes one spin's atoms to the other's, which makes the two spins' bands the same at every k-point. Of the orders that were searched, the best altermagnet lies 5.4 meV per Ni higher. That compares the best order of each sort on the structure and k-points of the search's rougher runs, and so leaves out what each gains by relaxing."]}}